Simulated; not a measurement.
{"property": "binding energies and charge levels of a defect pair", "host": "bulk 2H-WSe₂", "formula": "WSe2", "space_group": "P6_3/mmc", "defect": "N on a site of Se next to O on a site of Se", "symbol": "N_Se–O_Se", "method": "The defects' values and the gaps are calculated by DFT, and not measured. The main ones are the hybrid HSE06's, with r²SCAN's beside them where those were obtained. The program is the DFT code, a plane-wave PAW code, at 420 eV, with one mean-value k-point in each supercell. In every functional the cell is held at the measured lattice, and the host's sites and the distances between them are r²SCAN's. At each charge r²SCAN relaxed many starts in the small cell (sites, bonds made or broken, spins and random moves), and the best of those in the main cell. HSE06 then relaxed the best few at the charges that might be stable, with further starts where a carrier might settle on one atom. Charged cells have Kumagai and Oba's correction (Phys. Rev. B 89, 195205), by our own code, with the static permittivity. Band edges are the perfect crystal's in the same functional, a hybrid's from a coarse mesh plus r²SCAN's change to a fine one, and they aren't shifted to the measured gap. As a check of the size, r²SCAN's lowest structures were relaxed again in the large cell. There is no spin–orbit coupling, dispersion term or vibrational energy. Each run's spin is collinear and fixed. Open shells with no net spin were tried only on dangling bonds in a covalent crystal, or where some moments had turned over by themselves. Holes on separate anions were mostly tried only with parallel spins, so their net spin is undecided.", "known_error": "Against 60 measured levels of pairs, most of them in Si and none a deep one in an oxide, this method's HSE06 missed by 0.09 eV on average and by at most 0.42, so close levels or spins may be in the wrong order, and 14 of the 60 came out metastable or at or beyond a band's edge. Against 18 measured binding energies HSE06 missed by 0.21 eV on average and by at most 0.74, nearly always binding too strongly. Other functionals' values weren't checked against measurements. Levels in wide-gap oxides and nitrides are probably less sure, since they move with the share of exact exchange. The large cell moved about 95% of r²SCAN's levels and bindings by 0.09 eV or less, though it tends to move a layered host's further. Searching 61 defects again, with three times the random moves, found a lower state in HSE06 for 5 of them, by 0.2 to 0.5 eV, and at 7 of 183 stable charges.", "definitions": "The two parts are nearest neighbours of their kinds of site, and an interstitial lies beside its partner or on an atom beside it. A binding energy is the separate parts' energy less the pair's, so it's positive where they attract. At a fixed charge the parts share it in the cheapest way that their counted states allow, which may leave a hole (h⁺) or an electron (e⁻) to the crystal. At a given Fermi level each has its own stable charge, and electrons come and go at that level. A neutral defect is the lowest of its neutral state and its charged ones with their carriers given to the crystal, at the band's edge or self-trapped. Each charge has the lowest sites, shape and spin that were found for it, so a level may join states on unlike sites. Levels are thermodynamic. Stable charges, structures and unlabelled values are HSE06's. A level at or just beyond an edge is of a localised state, and may lie inside the real gap, above all where HSE06's is too narrow. Another functional's values are for the same charges, from its own valence band, and may lie outside its own gap. They're left out where no such state was obtained in it, or its lowest isn't counted. A state isn't counted if a carrier has over 30% of its weight spread on the far half of the atoms, so shallow, hydrogen-like levels are missing, and such a donor or acceptor shows as charged across the gap. Nor is one in which the host breaks down at an extreme charge, by joining its anions with more holes than the parts bring or by further atoms leaving their sites, though most that have a milder charge's shape do count, as do most pairs with v_O at +2. Such states weren't searched in full. A state's energy is its cell's less the perfect cell's, with its electrons exchanged at the valence band's top and no reservoir for its atoms. Its nearest atoms are in Å from its middle. An atom's moment is the spin in its share of the cell, which can be a neighbour's dangling bond's. A small v is a vacancy.", "notes_with_values_in_HSE06_unless_they_name_another_method": ["Some of these results are doubtful; see the notes after them."], "band_gap_eV": {"HSE06": 1.45, "r2SCAN": 1.1}, "binding_energies": {"at_fixed_charge": [{"reaction": "N_Se(0) + O_Se(0) → N_Se–O_Se(0)", "binding_eV": {"HSE06": 0.03}}, {"reaction": "N_Se(-1) + O_Se(0) → N_Se–O_Se(-1)", "binding_eV": {"HSE06": 0.18, "r2SCAN": 0.14, "r2SCAN_in_the_large_cell": 0.16}}], "by_fermi_level_in_HSE06": [{"fermi_level": "the valence band's top", "reaction": "N_Se(0) + O_Se(0) → N_Se–O_Se(0)", "binding_eV": {"HSE06": 0.03}}, {"fermi_level": "mid-gap", "reaction": "N_Se(-1) + O_Se(0) → N_Se–O_Se(-1)", "binding_eV": {"HSE06": 0.18}}, {"fermi_level": "the conduction band's bottom", "reaction": "N_Se(-1) + O_Se(0) → N_Se–O_Se(-1)", "binding_eV": {"HSE06": 0.18}}], "between_neutral_defects_in_HSE06": {"binding_eV": {"HSE06": 0.03}, "with_their_carriers_in_the_crystal": []}}, "stable_charges_in_HSE06": [0, -1], "charge_transition_levels": [{"transition": "(0/-1)", "above_valence_band_eV": {"HSE06": 0.2}, "below_conduction_band_in_HSE06_eV": 1.24}], "levels_at_or_just_beyond_an_edge_in_HSE06": [{"transition": "(+1/0)", "above_valence_band_eV": {"HSE06": -0.03}, "below_conduction_band_in_HSE06_eV": 1.47}], "parts_alone": {"N_Se": {"stable_charges_in_HSE06": [0, -1], "charge_transition_levels": [{"transition": "(0/-1)", "above_valence_band_eV": {"HSE06": 0.35, "r2SCAN": 0.23, "r2SCAN_in_the_large_cell": 0.21}, "below_conduction_band_in_HSE06_eV": 1.09}], "levels_at_or_just_beyond_an_edge_in_HSE06": [{"transition": "(+1/0)", "above_valence_band_eV": {"HSE06": -0.05, "r2SCAN": -0.1, "r2SCAN_in_the_large_cell": -0.08}, "below_conduction_band_in_HSE06_eV": 1.5}]}, "O_Se": {"stable_charges_in_HSE06": [0], "charge_transition_levels": []}}, "states": [{"method": "HSE06", "charge": 1, "stable_for_fermi_levels_eV": null, "net_spin_μB": 0, "structure": "One N lies 0.77 Å from a 3-fold site of Se, with 3 W at 1.98 to 1.99 Å. One O lies 0.68 Å from a 3-fold site of Se, with 3 W at 2.06 Å. Those two atoms are 4.98 Å apart.", "energy_eV": {"HSE06": 9992.582}, "of_which_Kumagai_Oba_correction_eV": -0.117}, {"method": "HSE06", "charge": 0, "stable_for_fermi_levels_eV": [0.0, 0.2], "net_spin_μB": 1, "structure": "One N lies 0.54 Å from a 3-fold site of Se, with 3 W at 2.00 Å and 1 O at 2.35 Å. One O lies 0.44 Å from a 3-fold site of Se, with 3 W at 2.08 Å and 1 N at 2.35 Å. Those two atoms are 2.35 Å apart. Its largest moments, in μB, are 0.10 on N.", "energy_eV": {"HSE06": 9992.555}, "of_which_Kumagai_Oba_correction_eV": 0, "nearest_atoms": ["N 0.00 0.00 -1.18", "O 0.00 0.00 1.18", "W 1.44 -0.83 -0.07", "W 0.00 1.67 -0.07", "W -1.44 -0.83 -0.07", "Se 3.20 -0.01 1.58", "Se 1.59 2.77 1.58", "Se -3.20 -0.01 1.58", "Se -1.60 -2.77 1.58", "Se -1.60 2.78 1.58", "Se 1.61 -2.77 1.58", "Se 3.20 -0.01 -1.70", "Se 1.59 2.78 -1.70", "Se -1.61 -2.77 -1.70", "Se -3.20 -0.01 -1.70", "Se 1.62 -2.77 -1.70", "Se -1.59 2.79 -1.70"]}, {"method": "HSE06", "charge": -1, "stable_for_fermi_levels_eV": [0.2, 1.45], "net_spin_μB": 0, "structure": "One N lies 0.53 Å from a 3-fold site of Se, with 3 W at 2.01 Å and 1 O at 2.37 Å. One O lies 0.44 Å from a 3-fold site of Se, with 3 W at 2.07 to 2.08 Å and 1 N at 2.37 Å. Those two atoms are 2.37 Å apart.", "energy_eV": {"HSE06": 9992.76}, "of_which_Kumagai_Oba_correction_eV": 0.325, "nearest_atoms": ["N 0.00 0.00 -1.18", "O 0.00 0.00 1.18", "W -1.44 -0.83 -0.06", "W 1.44 -0.83 -0.06", "W 0.00 1.67 -0.05", "Se 1.59 2.77 1.60", "Se 3.20 -0.01 1.60", "Se -1.61 -2.76 1.60", "Se -3.20 -0.01 1.60", "Se -1.59 2.78 1.60", "Se 1.61 -2.77 1.60", "Se 1.58 2.78 -1.69", "Se 3.20 -0.02 -1.69", "Se -1.61 -2.76 -1.69", "Se -3.20 -0.02 -1.69", "Se 1.62 -2.77 -1.69", "Se -1.59 2.79 -1.69"], "next_state_found": {"method": "HSE06", "higher_by_eV": {"HSE06": 0.19}, "net_spin_μB": 0, "structure": "One O lies 0.68 Å from a 3-fold site of Se, with 3 W at 2.06 Å. One N lies 0.72 Å from a 3-fold site of Se, with 3 W at 2.01 Å. Those two atoms are 4.93 Å apart."}}], "search": {"charges_tried": [-3, -2, -1, 0, 1, 2, 3], "r2SCAN_relaxations_in_the_small_cell": 360, "r2SCAN_relaxations_in_the_main_cell": 16, "HSE06_relaxations": 8}, "host_crystal": {"lattice": "measured (Schutte et al., Journal of Solid State Chemistry, 1987, doi:10.1016/0022-4596(87)90057-0), with the atoms relaxed in r²SCAN", "primitive_cell_Å": ["3.2820 0.0000 0.0000", "-1.6410 2.8423 0.0000", "0.0000 0.0000 12.9600"], "atoms_Å": ["W 0.0000 1.8949 3.2400", "W 1.6410 0.9474 9.7200", "Se 0.0000 1.8949 8.0526", "Se 1.6410 0.9474 4.9074", "Se 1.6410 0.9474 1.5726", "Se 0.0000 1.8949 11.3874"], "static_permittivity_in_r2SCAN_xx_yy_zz": [14.7, 14.7, 6.8], "supercells": {"small": {"atoms": 72, "nearest_image_Å": 11.4}, "main": {"atoms": 120, "nearest_image_Å": 13.1, "matrix": [[0, -4, 0], [1, 0, 1], [-5, -3, 0]], "k_point": [0.23, 0.27, 0.25]}, "large": {"atoms": 240, "nearest_image_Å": 18.3}}}, "notes_on_the_results": {"notes_with_values_in_HSE06_unless_they_name_another_method": ["N_Se–O_Se(+1) has its parts in two layers, facing each other across the gap between them."]}, "run_times": ["search of many r²SCAN relaxations, four at a time, in the small cell, 10 runs (72 atoms): 1,022 to 5,207 s each on 16 vCPUs (AMD EPYC, Intel Xeon).", "r²SCAN relaxation, in the main cell, 23 runs: 88 to 290 s each on 8 vCPUs (AMD EPYC, Intel Xeon).", "HSE06 band edges, in the primitive cell (6 atoms): 15 s on 32 vCPUs (AMD EPYC).", "r²SCAN band edges, in the primitive cell, 2 runs (6 atoms): 6 to 10 s each on 32 vCPUs (AMD EPYC).", "HSE06 relaxation, in the main cell, 9 runs: 8 to 19 s each on one H100.", "r²SCAN relaxation, in the large cell, 4 runs: 6 to 12 s each on one H100."]}